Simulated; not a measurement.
{"formula": "SrEuTcH6", "space_group": "F-43m", "property": "relaxed structure and formation energy", "method": {"name": "r²SCAN", "program": "dft", "known_error": "On compounds other than oxides and halides in our tests, it missed measured formation enthalpies by 0.06 eV per atom and volumes by 1.6% on average. Its competing phases and elements may have used any of our builds. Put on one zero, their energies agreed within 0.13 meV per atom in nine of ten, but about one magnetic run in fifty ended in another state."}, "notes": ["A learned potential took the relaxation's first steps, and DFT finished it. No distortion of lower symmetry was looked for, except any that an order of spins or orbitals brings, so the crystal may be unstable against one.", "The hull is built from a list of measured and predicted phases of these elements, in the same method. Most of those were relaxed by a learned potential and then loosely by DFT, which in a few left the potential's cell as it was.", "In our tests the cohesive energies of 22 transition metals missed by 0.4 eV per atom on average, and a compound carries its elements' errors in proportion.", "The density takes Tc's mass number as 98.", "The formation energy leaves out zero-point energy, which matters with so much hydrogen.", "Our list of phases has no other structure of this formula, so none was compared.", "r²SCAN can make the volume of a compound of divalent Eu 5% too small.", "Technetium has no stable isotope, so this crystal is radioactive.", "r²SCAN can choose the wrong magnetic order, or give one to a crystal that really has none."], "caution": "Some of these results are doubtful; see the notes after them.", "values": {"formation_energy_eV_per_atom": -0.545, "energy_above_hull_meV_per_atom": 0, "cohesive_energy_eV_per_atom": 3.24, "band_gap_eV": 0.13, "gap_is_direct": false, "least_direct_gap_eV": 0.19, "density_g_per_cm3": 5.3, "volume_Å3_per_atom": 11.97, "magnetic_order": "ferromagnetic", "kind_of_order_is_decided_in_this_method": false, "net_moment_μB_per_formula_unit": 6.0, "dimensions_of_bonding": 3, "is_polar": false, "nearest_neighbours_Å": {"Tc–H": 1.78, "Eu–H": 2.67, "Sr–H": 2.67}, "neighbours": {"Sr": "12 H at 2.67 Å [SrH₁₂ cuboctahedron]", "Eu": "12 H at 2.67 Å and 4 Tc at 3.27 Å [EuH₁₂ cuboctahedron]", "Tc": "6 H at 1.78 Å, 4 Sr at 3.27 Å and 4 Eu at 3.27 Å [TcH₆ octahedron]", "H": "1 Tc at 1.78 Å, 2 Sr at 2.67 Å and 2 Eu at 2.67 Å"}, "shortest_distances_of_other_pairs_Å": {"Sr–Eu": 3.78}, "lowest_mixture_of_other_formulas": [{"formula": "Eu2TcH6", "space_group": "Fm-3m", "share_of_atoms": 0.5, "formation_energy_eV_per_atom": -0.583, "structure_is_by_analogy": true}, {"formula": "Sr2TcH6", "space_group": "Fm-3m", "share_of_atoms": 0.5, "formation_energy_eV_per_atom": -0.508, "structure_is_by_analogy": true}], "energy_above_that_mixture_meV_per_atom": 0}, "structure": {"cell": {"a": 7.552}, "sites": [["Sr", "4a", 0, 0, 0], ["Eu", "4b", 0.5, 0.5, 0.5], ["Tc", "4c", 0.25, 0.25, 0.25], ["H", "24g", 0.0149, 0.25, 0.25]], "relaxed_in": "r²SCAN", "before_relaxation": {"source": "a calculated one, made by putting other elements into a structure from the Materials Project or the Crystallography Open Database and relaxing it with the learned potential PET-OMat", "space_group": "F-43m", "cell": {"a": 7.529}, "sites": [["Sr", "4a", 0, 0, 0], ["Eu", "4b", 0.5, 0.5, 0.5], ["Tc", "4c", 0.25, 0.25, 0.25], ["H", "24g", 0.0134, 0.25, 0.25]]}}, "notes_on_the_results": {"notes": ["Through its 12 H, Sr shares faces with 6 Eu and 4 Tc, and corners with 12 Sr. Through its 12 H, Eu shares faces with 6 Sr and 4 Tc, and corners with 12 Eu. Through its 6 H, Tc shares faces with 4 Sr and 4 Eu.", "The formation energy is relative to fcc Sr (ferromagnetic in r²SCAN, unlike the real metal; the moments lower that metal by about 8 meV per Sr atom), distorted bcc Eu (antiferromagnetic in r²SCAN), hcp Tc and H₂ molecules.", "The magnetic order is undecided, since an order that lay near or below parallel spins in rougher runs has no final run on this structure.", "A distortion to a lower symmetry strains the crystal by up to 0.6% and shifts atoms by up to 0.04 Å, which is averaged out in the structure that is given. Before that averaging, Eu has 12 H (3 at 2.64 and 9 at 2.68 Å).", "The band gap is indirect, from a point near k = (0.67, 0.67, 0) to L. Both edges of the gap belong to the majority spin. The least direct gap within one spin lies at a point near k = (0.75, 0.67, 0.08). r²SCAN puts europium's filled 4f states too high, so the real gap may be much wider than r²SCAN's. Here k is in the reciprocal axes of the conventional cell."]}, "run_times": {"relaxation_and_ground_state": ["r²SCAN single point, 6 runs (9 atoms, spin-polarised): from 8 s (7×7×7 k-mesh, light settings) to 20 s (1,024 k-points) on 4 vCPUs, summing to 80 s.", "r²SCAN single point, 2 runs (spin-polarised, light settings): 16 s (18 atoms, 256 k-points) and 58 s (36 atoms, 108 k-points) on 16 vCPUs.", "r²SCAN relaxation (9 atoms, 7×7×7 k-mesh, spin-polarised, 5 steps): 33 s on 4 vCPUs (AMD EPYC).", "r²SCAN single point, 5 runs (18 atoms, spin-polarised): from 7 s (256 k-points, light settings) to 26 s (196 k-points) on 16 vCPUs, summing to 76 s.", "r²SCAN single point (9 atoms, 7×7×7 k-mesh, spin-polarised): 12 s on 4 vCPUs (AMD EPYC).", "r²SCAN relaxation, 2 runs (18 atoms, spin-polarised, 5 steps): 8 s (108 k-points) and 15 s (196 k-points) on 16 vCPUs (AMD EPYC).", "r²SCAN single point with band energies (9 atoms, 7×7×7 k-mesh, bands at 114 k-points, spin-polarised): 10 s on 16 vCPUs (AMD EPYC).", "r²SCAN single point with band energies (9 atoms, 7×7×7 k-mesh, bands at 34 k-points, spin-polarised): 16 s on 4 vCPUs (AMD EPYC).", "Together these used 58 vCPU-minutes."]}}